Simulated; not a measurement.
{"formula": "ScBO3", "space_group": "R-3c", "property": "large polarons", "method": {"name": "r²SCAN, by Fröhlich's model and Feynman's solution of it, from the band masses, the Born charges and the vibrations at Γ", "program": "dft", "known_error": "In our tests on six simple semiconductors and halides, the electrons' coupling lay within 20% of the value that follows from measurements in five (listed by Devreese, arXiv:cond-mat/0004497) and was half of it in CuCl (whose measured phonon we took from memory), and holes, edges of d or f bands and compounds of Pb, Bi or Po weren't tested."}, "notes": ["Masses are in electron masses, at the polar phonons' energy from each band edge, and α is the Fröhlich coupling. The model leaves out short-range forces, which can trap a carrier whatever its α.", "Here k is in the reciprocal vectors of the cell that is given.", "The remaining notes are on the crystal's structure and ground state.", "The gap in r²SCAN is typically 20 to 30% too narrow, by our tests."], "caution": "Some of these results are doubtful; see the notes after them.", "values": {"electron_frohlich_coupling": 3.34, "electron_polaron_binding_meV": 288, "electron_polaron_mass_m_e": 3.5, "hole_frohlich_coupling": 4.76, "hole_polaron_binding_meV": 419, "hole_polaron_mass_m_e": null, "mean_longitudinal_polar_phonon_meV": 82}, "structure": {"cell": {"a": 4.763, "c": 15.301}, "sites": [["Sc", "6b", 0, 0, 0], ["B", "6a", 0, 0, 0.25], ["O", "18e", 0.2893, 0, 0.25]], "relaxed_in": "r²SCAN", "starting_structure": "a measured one from the Crystallography Open Database"}, "ground_state": {"method": "r²SCAN", "program": "dft", "energy_above_hull_meV_per_atom": 0, "magnetic_order": "none"}, "notes_on_the_results": {"notes": ["ε∞ is 3.63 and ε₀ is 13.1, and 1/ε∞ − 1/ε₀, as a mean over directions, is 0.200. The longitudinal polar modes that screen most lie between 61 and 170 meV.", "Electrons, at the zone-boundary point k = (0, 0.5, 1): the conductivity mass is 1.7, and α uses ⟨√m⟩² = 1.6. Summed over the polar modes, α is 3.34, and with a mean phonon of 82 meV the length √(ħ/2mω) is 5.4 Å. The polaron is bound by 288 meV, and its mass is 3.5. So heavy a carrier, with so short a length, may really be a small polaron, which this model doesn't describe.", "Holes, at the zone-boundary point k = (0, 0.5, 1): the conductivity mass is 2.8, and α uses ⟨√m⟩² = 3.2. Summed over the polar modes, α is 4.76, and with a mean phonon of 82 meV the length √(ħ/2mω) is 3.8 Å. The polaron is bound by 419 meV, and its mass is 18. With the band's anisotropy, the coupling adds to the polaron's mass, to first order, as α = 7.20 would in a round band. By direction and band, the masses run from about 0.85 to 13 or more, so one mass stands for them only roughly. The polaron's mass counts as no value, since at so strong a coupling it rises steeply with any error in α, and the carrier may trap itself. Many carriers would lie further from the edge than the band was followed, so the conductivity mass and the polaron's mass are rough. Another valley at Γ, 0.08 eV further from the gap, is left out.", "Each band within 0.12 eV of an edge is calculated out to 0.4 Å⁻¹ from it, and interpolated smoothly between the calculated directions. The conductivity mass is from the carriers' mean squared speed in those bands, by Boltzmann's weights. Their kT is set to two fifths of the phonons' energy, so that a parabolic band's current would be carried at that energy.", "For the coupling and the range of masses, a band is taken as a parabola in each direction, which understates α and the polaron's mass where it flattens further out. Where it doesn't reach the phonons' energy, the parabola is fitted where it comes nearest to that, and is rough. In the coupling, a split-off band counts by its Boltzmann factor at 300 K, or is left out if it's over 0.04 eV away and flat in some direction. A polaron's mass is the conductivity mass times the factor that Feynman's whole solution gives for the ellipsoid that best fits its band."]}, "run_times": {"this_property": ["r²SCAN DFPT Γ-point phonons, permittivity and Born charges with their ground state (10 atoms, 108 k-points): 95 s on 16 vCPUs (AMD EPYC).", "r²SCAN single point with band energies, 4 runs (10 atoms, 108 k-points): from 2 s (bands at 3 k-points) to 5 s (bands at 98 k-points) on 4 vCPUs (AMD EPYC), summing to 12 s.", "Together these used 26 vCPU-minutes."]}}